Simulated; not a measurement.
{"formula": "Ag6Zn5Sn", "space_group": "P2/m", "property": "orbital make-up of the electronic states", "method": {"name": "r²SCAN, with Löwdin's projections of the states", "program": "our DFT code", "known_error": "In our tests on 61 crystals, our DFT code and VASP agreed within 0.05 eV on a centre and 1 point on a share nine times in ten, but another choice of orbitals often changes a share by 10 to 60% of itself, and typically moves a centre by 0.1 eV, or by 0.3 for an early metal's d and 0.7 for a metal's p."}, "notes": ["Our DFT code projects the states on free atoms' orbitals, made orthogonal by Löwdin's method, and our own script averages over energy, so counts and shares are approximate.", "A shell's centre is the mean energy of the middle 80% of its filled states, over all its element's atoms, and its marks are the means around their 10% and 90% points. Its count includes its share of the bonds, so a formally empty shell has one too.", "In our tests against measurement (in arXiv:1505.05245 and arXiv:2007.11150), r²SCAN put the d states of Zn and Cd 1.6 to 3.2 eV too high.", "Energies are from the Fermi level, and states are counted down to −12 eV, or −17 for Zn 3d, Sn 5s and Sn 5p. A shell may have gaps between its marks, so its centre is a mean and needn't be a level. Weight in a distant band can pull a mark far out, and the centre too.", "Densities of states are of both spins, and are converged to about 5%, except beside narrow peaks and in dips. Those at the Fermi level are averaged over about 0.1 eV, so beside a steep edge they take in its tail.", "These states are calculated without spin–orbit coupling, which would split Sn 5p.", "The remaining notes are on the crystal's structure and ground state.", "r²SCAN puts grey tin, the reference for Sn, about 0.1 eV per atom too far below white tin, the metal (against the real difference in Mehl et al., arXiv:2010.07168). So a metal's formation energy can be about 0.1 eV too high for each Sn atom, as our fit to measured intermetallics also finds, with a wide scatter. That changes its energy above the hull only where elemental Sn is a competing phase."], "caution": "Some of these results are doubtful; see the notes after them.", "values": {"filled_shells": {"Ag 4d": {"electrons_per_atom": 9.8, "centre_eV": -5.43, "lower_mark_eV": -6.8, "upper_mark_eV": -4.4}, "Zn 3d": {"electrons_per_atom": 10.0, "centre_eV": -7.89, "lower_mark_eV": -8.2, "upper_mark_eV": -7.1}, "Sn 5s": {"electrons_per_atom": 1.7, "centre_eV": -7.8, "lower_mark_eV": -10.2, "upper_mark_eV": -2.0}, "Sn 5p": {"electrons_per_atom": 3.6, "centre_eV": -3.67, "lower_mark_eV": -7.4, "upper_mark_eV": -0.8}}, "states_at_the_fermi_level_per_eV_per_atom": 0.25, "mean_states_per_eV_per_atom_in_ranges_from_the_fermi_level": {"−1.5 to 0 eV": 0.27, "−0.3 to 0 eV": 0.25, "0 to 0.3 eV": 0.25, "0 to 1.5 eV": 0.25}, "shares_at_the_fermi_level_percent": {"Sn 5p": 13, "Ag 4d": 8, "Sn 5s": 3, "Zn 3d": 1, "the rest": 74}, "states_at_the_fermi_level_per_eV_per_atom_of_its_element": {"Ag 4d": 0.041, "Zn 3d": 0.004, "Sn 5s": 0.098, "Sn 5p": 0.39}}, "structure": {"cell": {"a": 4.731, "b": 6.069, "c": 7, "beta": 99.6}, "sites": [["Ag", "2i", 0, 0.2359, 0], ["Ag", "4o", 0.2707, 0.2418, 0.6465], ["Zn", "1d", 0.5, 0, 0], ["Zn", "2m", 0.2279, 0, 0.3199], ["Zn", "2n", 0.2164, 0.5, 0.3324], ["Sn", "1e", 0.5, 0.5, 0]], "relaxed_in": "r²SCAN", "starting_structure": "a calculated one from the Alexandria database"}, "ground_state": {"method": "r²SCAN", "program": "our DFT code", "energy_above_hull_meV_per_atom": 70, "magnetic_order": "none"}, "notes_on_the_results": {"notes": ["Within 1.5 eV of the Fermi level the density of states, per eV and atom and averaged over about 0.1 eV, is highest (0.29) at −1.25 eV. Within 1.5 eV of the Fermi level it is lowest (0.22) at +0.40 eV.", "The rest of the states lies in shells that aren't named, such as most elements' outer s, or in no orbital, as between the atoms. At the Fermi level it is so large that the named shells are a poor description. Most metals' empty p shells aren't projected on, so their neighbours' counts and shares take in part of that weight."]}, "run_times": {"this_property": ["Our DFT code, r²SCAN single point with density of states (12 atoms, 240 k-points, 1,540-point k-mesh for the density of states): 50 s on 16 vCPUs (AMD EPYC)."]}}